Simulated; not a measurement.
{"material": "amorphous Al₆₅Ti₁₉La₁₆ oxide", "nominal_atomic_percent": {"Al": 25.05, "La": 6.17, "O": 61.46, "Ti": 7.32}, "how_its_cells_were_made": "The learned potential PET-MAD-S 1.6 cooled 6 melts of about 97 atoms (starting temperature 2800 to 3600 K) at 62 to 80 K/ps, with its pressure corrected to DFT's, to 45% of their starting temperature, and then to 300 K in a few ps. VASP, in r²SCAN+rVV10 without spin, then relaxed each glass's atoms and volume at 0 K. Springs kept the hot anions from pairing. So fast a quench leaves more disorder than a real glass has, and the composition may really crystallise or unmix.", "cell": "Number 1 of 6. One cell's values scatter about the glass's.", "atoms_in_the_cell": {"Al": 24, "La": 6, "O": 59, "Ti": 7}, "structure": {"method": "A learned potential's quench, last relaxed in r²SCAN+rVV10 by our DFT code.", "cubic_cell_side_angstrom": 10.644, "positions_angstrom": {"Al": [[10.26, 4.42, 7.41], [9.15, 2.99, 4.71], [0.96, 9.34, 5.77], [7.48, 8.87, 8.69], [5.64, 6.58, 7.49], [9.88, 7.47, 7.49], [4.33, 9.78, 2.86], [9.8, 6.03, 4.77], [6.24, 3.9, 3.77], [2.45, 3.59, 8.3], [5.36, 10.14, 0.09], [9.13, 10.38, 4.43], [4.74, 2.59, 10.09], [2.38, 8.6, 0.78], [9.01, 4.46, 1.69], [9.53, 1.99, 2.15], [4.72, 3.59, 6.9], [2.56, 0.89, 7.11], [4.44, 1.92, 4.6], [2.03, 7.28, 3.78], [6.29, 4.87, 1.13], [6.86, 0.65, 2.7], [5.14, 7.52, 10.4], [3.48, 3.43, 2.07]], "La": [[7.13, 8.05, 5.02], [1.08, 2.03, 10.5], [7.84, 2.05, 9.89], [2.08, 4.24, 5.05], [2.44, 6.95, 8.01], [1.57, 0.49, 3.53]], "O": [[3.35, 9.91, 7.23], [6.99, 7.69, 7.54], [4.94, 8.27, 3.52], [9.8, 0.61, 9.84], [8.53, 9.97, 6.04], [9.53, 3.15, 0.6], [7.66, 9.97, 3.57], [10.58, 9.43, 4.32], [10.36, 5.77, 1.19], [6.24, 2.32, 7.21], [4.94, 4.36, 2.42], [6.45, 8.78, 10.14], [8.49, 2.0, 6.19], [1.89, 7.37, 2.03], [7.37, 4.08, 2.31], [7.91, 5.92, 0.81], [0.37, 1.15, 1.78], [2.21, 7.07, 10.29], [4.04, 0.11, 4.32], [2.25, 1.7, 8.61], [3.05, 2.5, 3.52], [8.72, 3.87, 8.09], [1.24, 9.56, 10.42], [6.1, 3.66, 10.52], [4.2, 3.33, 8.62], [5.33, 6.46, 1.14], [4.65, 7.56, 6.33], [9.2, 8.44, 8.86], [9.54, 1.37, 3.94], [1.04, 3.47, 7.25], [9.07, 7.02, 6.0], [6.06, 4.92, 7.11], [5.57, 10.45, 1.82], [5.54, 1.02, 9.99], [1.75, 4.45, 9.79], [4.06, 8.89, 0.11], [8.0, 1.28, 1.57], [5.9, 10.08, 6.01], [3.32, 6.07, 4.04], [3.19, 4.84, 7.02], [4.92, 3.65, 5.06], [6.03, 1.91, 3.67], [0.06, 6.01, 7.98], [9.37, 8.77, 1.0], [10.0, 4.4, 5.58], [3.58, 2.06, 6.24], [2.78, 9.81, 2.09], [0.84, 6.3, 4.59], [2.16, 4.55, 1.88], [7.46, 10.62, 8.37], [7.62, 3.92, 4.92], [9.78, 3.6, 3.09], [3.48, 2.45, 0.65], [4.72, 6.71, 8.95], [1.3, 0.41, 5.99], [0.68, 8.42, 7.18], [8.92, 6.68, 3.34], [6.2, 5.95, 4.02], [2.4, 8.66, 4.9]], "Ti": [[7.29, 0.54, 6.68], [9.08, 7.08, 1.57], [4.82, 6.43, 3.08], [10.14, 9.56, 10.16], [7.45, 3.61, 6.77], [1.51, 5.64, 0.62], [4.19, 9.28, 5.82]]}}, "density": {"method": "The volume that VASP's r²SCAN+rVV10 gave after the learned potential's quench.", "known_error": "It was 4% from the measured density (root mean square) in 45 oxide glasses and dense films.", "g_per_cm3": 3.8}, "thermal_conductivity": {"method": "Calculated by the harmonic theory of Allen and Feldman, in r²SCAN+rVV10 without spin, by our plane-wave PAW DFT code. That relaxed the cell's atoms again at its volume, to 0.003 eV/Å, and found its force constants by perturbation theory, at 500 eV and Γ. They were interpolated to 4×4×4 wavevectors, with the long-ranged forces of the Born charges. A mode's diffusivity sums its couplings to the others by the heat flux, and we gave that sum's delta function a Gaussian's standard deviation of 1.4 meV, which is four spacings of the lower half of the modes. The modes have Bose–Einstein statistics, and the structure is frozen at every temperature. Anharmonicity, the long free paths of sound waves, any electrons' heat and a film's interfaces are left out.", "known_error": "It usually reads low, and it failed its check on films. For about 55 bulk oxide glasses at room temperature, it gave a median 0.8 of the measured value, and 0.65 to 1.1 for eight in ten. About a quarter of those were measured as diffusivities, which we multiplied by our own heat capacities. For 19 oxide and nitride films the median was 0.8 too, but that range was 0.5 to 1.6, and it predicted the changes between one laboratory's films no better than assuming none. In–Zn and In–Ga–Zn oxides read 0.45 to 0.75, and no oxide of Hf or Zr could be checked. Other temperatures are nearly unchecked, and the cold values can be much lower still, as Si₃N₄'s was at 100 K.", "at_300_k_w_per_m_k": 0.949, "along_x_y_and_z_at_300_k_w_per_m_k": [0.975, 0.999, 0.874], "by_temperature_w_per_m_k": {"100 K": 0.403, "150 K": 0.601, "200 K": 0.752, "250 K": 0.865, "300 K": 0.949, "400 K": 1.06, "500 K": 1.12, "600 K": 1.16}}, "dielectric_response": {"method": "Perturbation theory in r²SCAN+rVV10 by our DFT code, on a shifted 2×2×2 mesh, with the ions' part from the harmonic modes at Γ. One soft mode can dominate that part in a cell.", "known_error": "These weren't themselves checked against measurements. In 356 oxide cells both constants were a median 2% above those of a method in VASP, whose static constant erred by about 25% against measured oxides. That one was 1.6 to 1.8 times too high for five of nine films with much La or Zr, and only 0.4 to 0.6 of the four highest measured constants, those of Nb₂O₅, SrTa₂O₆, LaLuO₃ and a bismuth borate.", "electronic_dielectric_constant": 3.34, "static_dielectric_constant": 11.3, "mean_born_charges_e": {"Al": 2.81, "La": 4.06, "O": -2.04, "Ti": 4.06}}, "run_times": ["r²SCAN+rVV10 relaxation, perturbation theory with a field and Allen–Feldman sums in our DFT code (96 atoms): 373 s on 16 vCPUs (AMD EPYC)."]}